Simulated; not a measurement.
{"formula": "NiP2", "space_group": "C2/c", "property": "each d shell's own U and V, and the gap and moments with them", "method": {"name": "linear response for U and V, starting from the crystal as relaxed in r²SCAN", "program": "dft", "settings": {"element": "Ni"}, "run_in": "PBEsol+U+V", "as_run": ["The DFT code calculated U and V by linear response in PBEsol, without spin and with no atom moved, and repeated that until they were self-consistent."], "in_general": "U, the repulsion within a d shell, and V, that with the ligands' p shells, come from their occupations' response to shifted levels, self-consistently in PBEsol, on the ground state's structure and magnetic order. A U belongs to its functional and orbitals, here the 2+ ions'. Gaps missed measured ones by 0.7 eV on average. A 3d oxide's valence top can be falsely O p, as in LiCoO₂. The DFT code calculates the states, their responses and each U and V. Our own scripts take means, gaps and orbitals' shares from its outputs, and the middle of any V that it gives only as a range."}, "notes": ["The DFT code calculated U and V by linear response in PBEsol, without spin and with no atom moved, and repeated that until they were self-consistent."], "structure": {"cell": {"a": 6.472, "b": 5.574, "c": 5.596, "beta": 119.16}, "sites": [["Ni", "4c", 0.25, 0.25, 0], ["P", "8f", 0.1953, 0.115, 0.3332]], "relaxed_in": "r²SCAN", "starting_structure": "a measured one from the Crystallography Open Database"}, "values": {"mean_U_by_linear_response_in_eV": null, "mean_V_to_the_ligands_by_linear_response_in_eV": null, "band_gap_by_PBEsol+U+V_in_eV": null, "largest_moment_of_an_atom_by_PBEsol+U+V_in_μB": null, "d_share_of_the_valence-band_top_by_PBEsol+U+V_in_%": null}, "notes_on_the_results": {"notes": ["Warning: U and V are not settled, since one of them lies far outside its usual range, as happens in a state that is nearly unstable. So the values below may be far off, and don't count as results.", "U: Ni 11.34 eV. V: Ni–P 0.55 eV at 2.19 Å.", "Raising the d levels of one Ni atom drives electrons out of its shell at 0.219 per eV with the potential held, and at 0.0645 once the other electrons have responded. U is roughly the difference of those two rates' reciprocals.", "Occupations of the natural d orbitals, out of 1: Ni, 8.94 electrons, 0.96 × 4, 0.64 of each spin.", "Band gap: U and V give 0.44 eV, the same U alone gives 0.42 eV, and plain PBEsol gives 0.29 eV.", "Within 0.3 eV of the k-mesh's band edges, the valence band is 81% P p and 6% Ni d, and the conduction band 57% Ni d, 26% P p and 18% other orbitals. Here d is counted on the 2+ ions' orbitals, and the other orbitals are all the rest, such as s bands and the other cations' empty shells."]}, "run_times": {"this_calculation": ["PBEsol+U+V self-consistent Hubbard parameters by DFPT with ground states and bands (6 atoms, 18 k-points, 18-point q-mesh): 2.9 min on 4 vCPUs (Intel Xeon)."]}}